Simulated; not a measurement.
{"material": "amorphous B₀.₉Hf₀.₁O₁.₅₅ on GaN", "family": "amorphous insulators on GaN and silicon carbide", "design": {"channel": "GaN", "host": "B", "guest": "Hf", "share": 0.1, "nitrogen": 0}, "what": "one periodic stack of amorphous B₀.₉Hf₀.₁O₁.₅₅ and GaN(0001), with two interfaces", "formula": "Ga120Hf5B46H18N120O88", "method": "Quenched from the melt with the learned potential PET-MAD, and partly relaxed in r²SCAN with the channel's inner planes held. The barriers use this stack's line-up, HSE06 edges for the channel, and dielectric-dependent PBE0 edges for the vibrating glass. The channel is two mirrored halves, whose backs are capped with hydrogen and face each other across a gap.", "check_against_measurements": {"summary": "Barriers for holes were compared with 18 photoemission values from three groups, mostly of simple oxides on GaN. A change of insulator within one group's values was 0.63 eV off, against 1.03 eV for predicting no change, but among the metal oxides alone it was hardly better than predicting no change. Barriers for electrons failed the same check (1.6 eV off, no better than no change), and oxynitrides, the interface's own dipole and the other properties are unchecked.", "properties": {"barrier for holes": {"bar": "missed, with an error in a change of 0.63 eV, where 0.5 was allowed and predicting no change gives 1.03", "least_change_taken_as_resolved": "0.65 eV"}}, "failed": {"barrier for electrons": "an error in a change of 1.63 eV, against a bar of 0.50 and 1.60 for predicting no change"}}, "caveats": ["The hybrid's gaps of these glasses can miss those of real films by about 2 eV either way. Silica's is 9.9 eV against a measured 8.9 (Afanas'ev and Stesmans, 2000), and MgO's barriers on GaN are 2.3 eV for holes and 0.1 for electrons, against a measured 1.2 and 2.8 (Supardan and colleagues, 2019)."], "caution": "Some of these results are doubtful; see the notes after them.", "quench_ps": 13.8, "barriers_ev": {"electrons": 4.091, "holes": 2.224}, "r2scan_gap_at_one_k_point_ev": 2.322, "largest_force_left_ev_angstrom": 0.214, "structure_from_learned_potential": {"lattice_angstrom": [[9.567, 5.524, 0.0], [-9.567, 5.524, 0.0], [0.0, 0.0, 48.437]], "sites_fractional": [["Ga", 0.9941, 0.4986, 0.5799], ["Ga", 0.1684, 0.847, 0.5791], ["Ga", 0.9955, 0.9995, 0.5824], ["Ga", 0.1653, 0.3367, 0.58], ["Ga", 0.3311, 0.6679, 0.5795], ["Ga", 0.3269, 0.16, 0.5833], ["Ga", 0.4983, 0.4956, 0.5756], ["Ga", 0.6591, 0.8251, 0.5776], ["Ga", 0.5036, 0.0104, 0.5783], ["Ga", 0.6664, 0.3309, 0.5771], ["Ga", 0.8251, 0.6669, 0.5799], ["Ga", 0.8354, 0.1665, 0.577], ["N", 0.1634, 0.6712, 0.5683], ["N", 0.338, 0.0058, 0.5648], ["N", 0.163, 0.1666, 0.5684], ["N", 0.333, 0.5031, 0.5659], ["N", 0.495, 0.8369, 0.5669], ["N", 0.4971, 0.3264, 0.5656], ["N", 0.6644, 0.6621, 0.5635], ["N", 0.8281, 0.9938, 0.5662], ["N", 0.6715, 0.1693, 0.5641], ["N", 0.8298, 0.5033, 0.5663], ["N", 0.9925, 0.8319, 0.5673], ["N", 0.0021, 0.338, 0.5655], ["Ga", 0.1661, 0.6677, 0.5265], ["Ga", 0.3344, 0.0018, 0.5255], ["Ga", 0.1666, 0.1662, 0.5271], ["Ga", 0.3329, 0.5003, 0.5255], ["Ga", 0.4992, 0.8341, 0.5259], ["Ga", 0.499, 0.3309, 0.5256], ["Ga", 0.6673, 0.6662, 0.5245], ["Ga", 0.8334, 0.9988, 0.5259], ["Ga", 0.6672, 0.1668, 0.5247], ["Ga", 0.8328, 0.501, 0.5258], ["Ga", 0.9983, 0.8333, 0.5264], ["Ga", 0.0008, 0.3344, 0.5255], ["N", 0.0, 0.5, 0.5124], ["N", 0.1667, 0.8333, 0.5124], ["N", 0.0, 0.0, 0.5124], ["N", 0.1667, 0.3333, 0.5124], ["N", 0.3333, 0.6667, 0.5124], ["N", 0.3333, 0.1667, 0.5124], ["N", 0.5, 0.5, 0.5124], ["N", 0.6667, 0.8333, 0.5124], ["N", 0.5, 0.0, 0.5124], ["N", 0.6667, 0.3333, 0.5124], ["N", 0.8333, 0.6667, 0.5124], ["N", 0.8333, 0.1667, 0.5124], ["Ga", 0.0, 0.5, 0.472], ["Ga", 0.1667, 0.8333, 0.472], ["Ga", 0.0, 0.0, 0.472], ["Ga", 0.1667, 0.3333, 0.472], ["Ga", 0.3333, 0.6667, 0.472], ["Ga", 0.3333, 0.1667, 0.472], ["Ga", 0.5, 0.5, 0.472], ["Ga", 0.6667, 0.8333, 0.472], ["Ga", 0.5, 0.0, 0.472], ["Ga", 0.6667, 0.3333, 0.472], ["Ga", 0.8333, 0.6667, 0.472], ["Ga", 0.8333, 0.1667, 0.472], ["N", 0.1667, 0.6667, 0.4588], ["N", 0.3333, 1.0, 0.4588], ["N", 0.1667, 0.1667, 0.4588], ["N", 0.3333, 0.5, 0.4588], ["N", 0.5, 0.8333, 0.4588], ["N", 0.5, 0.3333, 0.4588], ["N", 0.6667, 0.6667, 0.4588], ["N", 0.8333, 1.0, 0.4588], ["N", 0.6667, 0.1667, 0.4588], ["N", 0.8333, 0.5, 0.4588], ["N", 0.0, 0.8333, 0.4588], ["N", 1.0, 0.3333, 0.4588], ["Ga", 0.1667, 0.6667, 0.4184], ["Ga", 0.3333, 1.0, 0.4184], ["Ga", 0.1667, 0.1667, 0.4184], ["Ga", 0.3333, 0.5, 0.4184], ["Ga", 0.5, 0.8333, 0.4184], ["Ga", 0.5, 0.3333, 0.4184], ["Ga", 0.6667, 0.6667, 0.4184], ["Ga", 0.8333, 1.0, 0.4184], ["Ga", 0.6667, 0.1667, 0.4184], ["Ga", 0.8333, 0.5, 0.4184], ["Ga", 0.0, 0.8333, 0.4184], ["Ga", 1.0, 0.3333, 0.4184], ["N", 0.0, 0.5, 0.4052], ["N", 0.1667, 0.8333, 0.4052], ["N", 0.0, 0.0, 0.4052], ["N", 0.1667, 0.3333, 0.4052], ["N", 0.3333, 0.6667, 0.4052], ["N", 0.3333, 0.1667, 0.4052], ["N", 0.5, 0.5, 0.4052], ["N", 0.6667, 0.8333, 0.4052], ["N", 0.5, 0.0, 0.4052], ["N", 0.6667, 0.3333, 0.4052], ["N", 0.8333, 0.6667, 0.4052], ["N", 0.8333, 0.1667, 0.4052], ["Ga", 0.0, 0.5, 0.3648], ["Ga", 0.1667, 0.8333, 0.3648], ["Ga", 0.0, 0.0, 0.3648], ["Ga", 0.1667, 0.3333, 0.3648], ["Ga", 0.3333, 0.6667, 0.3648], ["Ga", 0.3333, 0.1667, 0.3648], ["Ga", 0.5, 0.5, 0.3648], ["Ga", 0.6667, 0.8333, 0.3648], ["Ga", 0.5, 0.0, 0.3648], ["Ga", 0.6667, 0.3333, 0.3648], ["Ga", 0.8333, 0.6667, 0.3648], ["Ga", 0.8333, 0.1667, 0.3648], ["N", 0.1667, 0.6667, 0.3516], ["N", 0.3333, 1.0, 0.3516], ["N", 0.1667, 0.1667, 0.3516], ["N", 0.3333, 0.5, 0.3516], ["N", 0.5, 0.8333, 0.3516], ["N", 0.5, 0.3333, 0.3516], ["N", 0.6667, 0.6667, 0.3516], ["N", 0.8333, 1.0, 0.3516], ["N", 0.6667, 0.1667, 0.3516], ["N", 0.8333, 0.5, 0.3516], ["N", 0.0, 0.8333, 0.3516], ["N", 1.0, 0.3333, 0.3516], ["H", 0.3333, 1.0, 0.3305], ["H", 0.1667, 0.1667, 0.3305], ["H", 0.3333, 0.5, 0.3305], ["H", 0.5, 0.8333, 0.3305], ["H", 0.6667, 0.6667, 0.3305], ["H", 0.6667, 0.1667, 0.3305], ["H", 0.8333, 0.5, 0.3305], ["H", 0.0, 0.8333, 0.3305], ["H", 1.0, 0.3333, 0.3305], ["Ga", 0.99, 0.491, 0.9988], ["Ga", 0.1654, 0.8369, 0.9987], ["Ga", 0.9979, 0.9996, 0.9982], ["Ga", 0.1635, 0.3325, 0.9998], ["Ga", 0.3311, 0.6641, 0.0013], ["Ga", 0.3398, 0.1631, 0.9989], ["Ga", 0.5002, 0.501, 0.003], ["Ga", 0.665, 0.8326, 0.0011], ["Ga", 0.503, 0.9999, 0.0008], ["Ga", 0.6693, 0.3305, 0.0016], ["Ga", 0.8278, 0.6666, 0.9999], ["Ga", 0.8337, 0.1605, 0.0003], ["N", 0.1596, 0.6639, 0.0109], ["N", 0.3353, 0.9989, 0.0134], ["N", 0.1722, 0.1661, 0.0111], ["N", 0.3317, 0.4977, 0.0143], ["N", 0.4983, 0.833, 0.0136], ["N", 0.501, 0.332, 0.0126], ["N", 0.664, 0.6664, 0.0154], ["N", 0.8317, 0.995, 0.0143], ["N", 0.6689, 0.1645, 0.0142], ["N", 0.8301, 0.5013, 0.0135], ["N", 0.9973, 0.8326, 0.0122], ["N", 0.9971, 0.3302, 0.0135], ["Ga", 0.165, 0.6664, 0.0527], ["Ga", 0.3336, 0.9999, 0.0536], ["Ga", 0.1674, 0.1664, 0.0526], ["Ga", 0.3328, 0.4996, 0.0541], ["Ga", 0.5005, 0.8337, 0.0538], ["Ga", 0.5, 0.3327, 0.0537], ["Ga", 0.6671, 0.6673, 0.0546], ["Ga", 0.8333, 0.9993, 0.0538], ["Ga", 0.6675, 0.166, 0.054], ["Ga", 0.8333, 0.5008, 0.0536], ["Ga", 0.9994, 0.8335, 0.0528], ["Ga", 0.9994, 0.3329, 0.0535], ["N", 0.0, 0.5, 0.0668], ["N", 0.1667, 0.8333, 0.0668], ["N", 0.0, 0.0, 0.0668], ["N", 0.1667, 0.3333, 0.0668], ["N", 0.3333, 0.6667, 0.0668], ["N", 0.3333, 0.1667, 0.0668], ["N", 0.5, 0.5, 0.0668], ["N", 0.6667, 0.8333, 0.0668], ["N", 0.5, 0.0, 0.0668], ["N", 0.6667, 0.3333, 0.0668], ["N", 0.8333, 0.6667, 0.0668], ["N", 0.8333, 0.1667, 0.0668], ["Ga", 0.0, 0.5, 0.1072], ["Ga", 0.1667, 0.8333, 0.1072], ["Ga", 0.0, 0.0, 0.1072], ["Ga", 0.1667, 0.3333, 0.1072], ["Ga", 0.3333, 0.6667, 0.1072], ["Ga", 0.3333, 0.1667, 0.1072], ["Ga", 0.5, 0.5, 0.1072], ["Ga", 0.6667, 0.8333, 0.1072], ["Ga", 0.5, 0.0, 0.1072], ["Ga", 0.6667, 0.3333, 0.1072], ["Ga", 0.8333, 0.6667, 0.1072], ["Ga", 0.8333, 0.1667, 0.1072], ["N", 0.1667, 0.6667, 0.1205], ["N", 0.3333, 1.0, 0.1205], ["N", 0.1667, 0.1667, 0.1205], ["N", 0.3333, 0.5, 0.1205], ["N", 0.5, 0.8333, 0.1205], ["N", 0.5, 0.3333, 0.1205], ["N", 0.6667, 0.6667, 0.1205], ["N", 0.8333, 1.0, 0.1205], ["N", 0.6667, 0.1667, 0.1205], ["N", 0.8333, 0.5, 0.1205], ["N", 0.0, 0.8333, 0.1205], ["N", 1.0, 0.3333, 0.1205], ["Ga", 0.1667, 0.6667, 0.1609], ["Ga", 0.3333, 1.0, 0.1609], ["Ga", 0.1667, 0.1667, 0.1609], ["Ga", 0.3333, 0.5, 0.1609], ["Ga", 0.5, 0.8333, 0.1609], ["Ga", 0.5, 0.3333, 0.1609], ["Ga", 0.6667, 0.6667, 0.1609], ["Ga", 0.8333, 1.0, 0.1609], ["Ga", 0.6667, 0.1667, 0.1609], ["Ga", 0.8333, 0.5, 0.1609], ["Ga", 0.0, 0.8333, 0.1609], ["Ga", 1.0, 0.3333, 0.1609], ["N", 0.0, 0.5, 0.1741], ["N", 0.1667, 0.8333, 0.1741], ["N", 0.0, 0.0, 0.1741], ["N", 0.1667, 0.3333, 0.1741], ["N", 0.3333, 0.6667, 0.1741], ["N", 0.3333, 0.1667, 0.1741], ["N", 0.5, 0.5, 0.1741], ["N", 0.6667, 0.8333, 0.1741], ["N", 0.5, 0.0, 0.1741], ["N", 0.6667, 0.3333, 0.1741], ["N", 0.8333, 0.6667, 0.1741], ["N", 0.8333, 0.1667, 0.1741], ["Ga", 0.0, 0.5, 0.2145], ["Ga", 0.1667, 0.8333, 0.2145], ["Ga", 0.0, 0.0, 0.2145], ["Ga", 0.1667, 0.3333, 0.2145], ["Ga", 0.3333, 0.6667, 0.2145], ["Ga", 0.3333, 0.1667, 0.2145], ["Ga", 0.5, 0.5, 0.2145], ["Ga", 0.6667, 0.8333, 0.2145], ["Ga", 0.5, 0.0, 0.2145], ["Ga", 0.6667, 0.3333, 0.2145], ["Ga", 0.8333, 0.6667, 0.2145], ["Ga", 0.8333, 0.1667, 0.2145], ["N", 0.1667, 0.6667, 0.2277], ["N", 0.3333, 1.0, 0.2277], ["N", 0.1667, 0.1667, 0.2277], ["N", 0.3333, 0.5, 0.2277], ["N", 0.5, 0.8333, 0.2277], ["N", 0.5, 0.3333, 0.2277], ["N", 0.6667, 0.6667, 0.2277], ["N", 0.8333, 1.0, 0.2277], ["N", 0.6667, 0.1667, 0.2277], ["N", 0.8333, 0.5, 0.2277], ["N", 0.0, 0.8333, 0.2277], ["N", 1.0, 0.3333, 0.2277], ["H", 0.3333, 1.0, 0.2488], ["H", 0.1667, 0.1667, 0.2488], ["H", 0.3333, 0.5, 0.2488], ["H", 0.5, 0.8333, 0.2488], ["H", 0.6667, 0.6667, 0.2488], ["H", 0.6667, 0.1667, 0.2488], ["H", 0.8333, 0.5, 0.2488], ["H", 0.0, 0.8333, 0.2488], ["H", 1.0, 0.3333, 0.2488], ["O", 0.8467, 0.015, 0.9235], ["O", 0.9635, 0.9936, 0.6196], ["B", 0.5218, 0.8143, 0.8831], ["O", 0.0676, 0.4339, 0.766], ["B", 0.8865, 0.0589, 0.9506], ["B", 0.6373, 0.5453, 0.7196], ["O", 0.6928, 0.6694, 0.8709], ["O", 0.3748, 0.2397, 0.6182], ["O", 0.4237, 0.1843, 0.9593], ["O", 0.8888, 0.6438, 0.8714], ["B", 0.5473, 0.3708, 0.6822], ["B", 0.6931, 0.5419, 0.7682], ["B", 0.0491, 0.5478, 0.7701], ["O", 0.478, 0.27, 0.701], ["O", 0.5212, 0.5381, 0.9632], ["B", 0.4734, 0.9852, 0.7511], ["O", 0.9401, 0.4587, 0.8644], ["B", 0.9777, 0.597, 0.8635], ["B", 0.1497, 0.2722, 0.7255], ["B", 0.3376, 0.1804, 0.9364], ["O", 0.2261, 0.9355, 0.86], ["B", 0.8081, 0.3516, 0.9502], ["O", 0.9804, 0.0297, 0.9622], ["B", 0.1399, 0.1221, 0.7673], ["B", 0.3723, 0.7396, 0.7475], ["B", 0.8114, 0.1498, 0.8207], ["O", 0.7329, 0.6778, 0.774], ["B", 0.8319, 0.4316, 0.6303], ["O", 0.3239, 0.0638, 0.6758], ["O", 0.2696, 0.134, 0.7689], ["O", 0.8884, 0.0917, 0.6561], ["O", 0.5687, 0.0029, 0.731], ["Hf", 0.3372, 0.4742, 0.9419], ["B", 0.1535, 0.8222, 0.8436], ["O", 0.3496, 0.6657, 0.964], ["O", 0.5246, 0.4894, 0.6144], ["O", 0.106, 0.6909, 0.8543], ["O", 0.6538, 0.4985, 0.6934], ["B", 0.7059, 0.3791, 0.808], ["O", 0.5908, 0.2569, 0.8154], ["O", 0.0767, 0.0536, 0.6628], ["O", 0.3688, 0.6192, 0.9148], ["O", 0.5898, 0.7344, 0.6103], ["B", 0.5921, 0.1409, 0.8252], ["O", 0.9707, 0.7502, 0.7231], ["O", 0.0445, 0.0474, 0.7869], ["B", 0.7891, 0.8108, 0.7647], ["B", 0.8201, 0.1392, 0.6396], ["B", 0.3444, 0.7408, 0.6418], ["O", 0.6076, 0.6538, 0.6539], ["Hf", 0.8086, 0.6508, 0.6615], ["O", 0.0815, 0.6246, 0.7939], ["O", 0.524, 0.3693, 0.655], ["O", 0.5031, 0.7096, 0.866], ["B", 0.3463, 0.1038, 0.7514], ["B", 0.2358, 0.9278, 0.9397], ["O", 0.7101, 0.1536, 0.6495], ["B", 0.0792, 0.0854, 0.6914], ["O", 0.3092, 0.0716, 0.7241], ["B", 0.1886, 0.481, 0.7509], ["O", 0.2938, 0.6303, 0.6204], ["O", 0.0058, 0.7716, 0.6587], ["O", 0.7976, 0.908, 0.7831], ["O", 0.1044, 0.1884, 0.748], ["B", 0.4683, 0.3602, 0.6294], ["O", 0.3265, 0.2907, 0.9303], ["O", 0.1302, 0.8381, 0.8163], ["O", 0.5162, 0.0727, 0.8474], ["O", 0.7707, 0.6601, 0.9636], ["O", 0.6703, 0.8864, 0.7067], ["B", 0.3703, 0.1323, 0.6995], ["O", 0.8087, 0.3128, 0.9234], ["O", 0.6094, 0.651, 0.72], ["O", 0.1399, 0.2232, 0.699], ["O", 0.1926, 0.9615, 0.6092], ["O", 0.5107, 0.0166, 0.9621], ["O", 0.6607, 0.44, 0.8747], ["O", 0.9022, 0.1136, 0.8102], ["O", 0.9216, 0.4469, 0.9633], ["O", 0.4395, 0.8717, 0.8878], ["B", 0.9134, 0.0249, 0.7926], ["O", 0.8269, 0.8508, 0.7373], ["O", 0.2769, 0.0502, 0.9229], ["B", 0.7478, 0.5821, 0.8726], ["O", 0.6449, 0.789, 0.9629], ["O", 0.9534, 0.4915, 0.6168], ["O", 0.1768, 0.9169, 0.9645], ["O", 0.1899, 0.3787, 0.6172], ["O", 0.6953, 0.4626, 0.7889], ["O", 0.8318, 0.4262, 0.8209], ["O", 0.2069, 0.4129, 0.7294], ["B", 0.5403, 0.1512, 0.9514], ["Hf", 0.4239, 0.7989, 0.9328], ["B", 0.701, 0.1923, 0.9137], ["O", 0.4349, 0.2414, 0.8777], ["O", 0.4562, 0.0915, 0.761], ["B", 0.2745, 0.4967, 0.6299], ["O", 0.6771, 0.098, 0.8122], ["O", 0.8108, 0.4748, 0.6547], ["O", 0.8186, 0.7897, 0.6936], ["B", 0.5153, 0.3801, 0.8745], ["O", 0.7198, 0.1017, 0.8977], ["O", 0.0041, 0.5883, 0.7473], ["B", 0.0109, 0.7158, 0.7466], ["O", 0.6276, 0.8577, 0.9045], ["O", 0.1729, 0.3771, 0.9637], ["O", 0.6713, 0.2814, 0.9633], ["O", 0.2916, 0.612, 0.7584], ["Hf", 0.3995, 0.0447, 0.8794], ["O", 0.4403, 0.7581, 0.7231], ["O", 0.2842, 0.8163, 0.6439], ["B", 0.6272, 0.6461, 0.6232], ["B", 0.7103, 0.7875, 0.7117], ["B", 0.7369, 0.9956, 0.9086], ["B", 0.6538, 0.6691, 0.9616], ["B", 0.0888, 0.753, 0.7939], ["O", 0.4509, 0.7495, 0.658], ["O", 0.8635, 0.2466, 0.8418], ["O", 0.7686, 0.6664, 0.6194], ["B", 0.5514, 0.6163, 0.8696], ["O", 0.0358, 0.984, 0.7102], ["O", 0.7037, 0.3152, 0.617], ["O", 0.8247, 0.1259, 0.9632], ["O", 0.0535, 0.7984, 0.77], ["O", 0.8627, 0.1784, 0.6135], ["B", 0.5609, 0.885, 0.7193], ["O", 0.562, 0.1503, 0.9214], ["O", 0.3863, 0.8534, 0.7618], ["Hf", 0.1883, 0.9288, 0.649], ["O", 0.4637, 0.4734, 0.8719], ["O", 0.5316, 0.0699, 0.6148], ["O", 0.2673, 0.8338, 0.929], ["B", 0.975, 0.0493, 0.6445], ["B", 0.877, 0.375, 0.8424], ["B", 0.9298, 0.848, 0.7157], ["O", 0.6526, 0.4837, 0.7424], ["B", 0.6428, 0.1731, 0.6274], ["B", 0.4747, 0.64, 0.6561], ["O", 0.3592, 0.5087, 0.6518]]}, "structure_after_r2scan": {"lattice_angstrom": [[9.567, 5.524, 0.0], [-9.567, 5.524, 0.0], [0.0, 0.0, 48.437]], "sites_fractional": [["Ga", 0.9963, 0.4973, 0.5796], ["Ga", 0.1695, 0.8444, 0.5794], ["Ga", 0.997, 0.9976, 0.5823], ["Ga", 0.1674, 0.3358, 0.5804], ["Ga", 0.3329, 0.666, 0.5797], ["Ga", 0.3324, 0.1639, 0.5823], ["Ga", 0.502, 0.4958, 0.5761], ["Ga", 0.6628, 0.8241, 0.5783], ["Ga", 0.5041, 0.0081, 0.5783], ["Ga", 0.6692, 0.3295, 0.577], ["Ga", 0.8286, 0.6657, 0.5803], ["Ga", 0.8378, 0.1652, 0.5772], ["N", 0.166, 0.6697, 0.5683], ["N", 0.3387, 0.0057, 0.5651], ["N", 0.1651, 0.1658, 0.5684], ["N", 0.3358, 0.5022, 0.5661], ["N", 0.4976, 0.8347, 0.5673], ["N", 0.5012, 0.3277, 0.5653], ["N", 0.6675, 0.6616, 0.5638], ["N", 0.8302, 0.9929, 0.5661], ["N", 0.6732, 0.1674, 0.5642], ["N", 0.8319, 0.5019, 0.5662], ["N", 0.995, 0.831, 0.5671], ["N", 0.0042, 0.3365, 0.5655], ["Ga", 0.1665, 0.6676, 0.5266], ["Ga", 0.3344, 0.0018, 0.5256], ["Ga", 0.1665, 0.1661, 0.5271], ["Ga", 0.3332, 0.5001, 0.5256], ["Ga", 0.4996, 0.8338, 0.5261], ["Ga", 0.4997, 0.3314, 0.5255], ["Ga", 0.6677, 0.6662, 0.5247], ["Ga", 0.8334, 0.9986, 0.526], ["Ga", 0.6675, 0.1666, 0.5247], ["Ga", 0.833, 0.5011, 0.5258], ["Ga", 0.9984, 0.8331, 0.5265], ["Ga", 0.0011, 0.3341, 0.5256], ["N", 0.0, 0.5, 0.5124], ["N", 0.1667, 0.8333, 0.5124], ["N", 0.0, 0.0, 0.5124], ["N", 0.1667, 0.3333, 0.5124], ["N", 0.3333, 0.6667, 0.5124], ["N", 0.3333, 0.1667, 0.5124], ["N", 0.5, 0.5, 0.5124], ["N", 0.6667, 0.8333, 0.5124], ["N", 0.5, 0.0, 0.5124], ["N", 0.6667, 0.3333, 0.5124], ["N", 0.8333, 0.6667, 0.5124], ["N", 0.8333, 0.1667, 0.5124], ["Ga", 0.0, 0.5, 0.472], ["Ga", 0.1667, 0.8333, 0.472], ["Ga", 0.0, 0.0, 0.472], ["Ga", 0.1667, 0.3333, 0.472], ["Ga", 0.3333, 0.6667, 0.472], ["Ga", 0.3333, 0.1667, 0.472], ["Ga", 0.5, 0.5, 0.472], ["Ga", 0.6667, 0.8333, 0.472], ["Ga", 0.5, 0.0, 0.472], ["Ga", 0.6667, 0.3333, 0.472], ["Ga", 0.8333, 0.6667, 0.472], ["Ga", 0.8333, 0.1667, 0.472], ["N", 0.1667, 0.6667, 0.4588], ["N", 0.3333, 1.0, 0.4588], ["N", 0.1667, 0.1667, 0.4588], ["N", 0.3333, 0.5, 0.4588], ["N", 0.5, 0.8333, 0.4588], ["N", 0.5, 0.3333, 0.4588], ["N", 0.6667, 0.6667, 0.4588], ["N", 0.8333, 1.0, 0.4588], ["N", 0.6667, 0.1667, 0.4588], ["N", 0.8333, 0.5, 0.4588], ["N", 0.0, 0.8333, 0.4588], ["N", 1.0, 0.3333, 0.4588], ["Ga", 0.1667, 0.6667, 0.4184], ["Ga", 0.3333, 1.0, 0.4184], ["Ga", 0.1667, 0.1667, 0.4184], ["Ga", 0.3333, 0.5, 0.4184], ["Ga", 0.5, 0.8333, 0.4184], ["Ga", 0.5, 0.3333, 0.4184], ["Ga", 0.6667, 0.6667, 0.4184], ["Ga", 0.8333, 1.0, 0.4184], ["Ga", 0.6667, 0.1667, 0.4184], ["Ga", 0.8333, 0.5, 0.4184], ["Ga", 0.0, 0.8333, 0.4184], ["Ga", 1.0, 0.3333, 0.4184], ["N", 0.0, 0.5, 0.4052], ["N", 0.1667, 0.8333, 0.4052], ["N", 0.0, 0.0, 0.4052], ["N", 0.1667, 0.3333, 0.4052], ["N", 0.3333, 0.6667, 0.4052], ["N", 0.3333, 0.1667, 0.4052], ["N", 0.5, 0.5, 0.4052], ["N", 0.6667, 0.8333, 0.4052], ["N", 0.5, 0.0, 0.4052], ["N", 0.6667, 0.3333, 0.4052], ["N", 0.8333, 0.6667, 0.4052], ["N", 0.8333, 0.1667, 0.4052], ["Ga", 0.0, 0.5, 0.3648], ["Ga", 0.1667, 0.8333, 0.3648], ["Ga", 0.0, 0.0, 0.3648], ["Ga", 0.1667, 0.3333, 0.3648], ["Ga", 0.3333, 0.6667, 0.3648], ["Ga", 0.3333, 0.1667, 0.3648], ["Ga", 0.5, 0.5, 0.3648], ["Ga", 0.6667, 0.8333, 0.3648], ["Ga", 0.5, 0.0, 0.3648], ["Ga", 0.6667, 0.3333, 0.3648], ["Ga", 0.8333, 0.6667, 0.3648], ["Ga", 0.8333, 0.1667, 0.3648], ["N", 0.1667, 0.6667, 0.3516], ["N", 0.3333, 1.0, 0.3516], ["N", 0.1667, 0.1667, 0.3516], ["N", 0.3333, 0.5, 0.3516], ["N", 0.5, 0.8333, 0.3516], ["N", 0.5, 0.3333, 0.3516], ["N", 0.6667, 0.6667, 0.3516], ["N", 0.8333, 1.0, 0.3516], ["N", 0.6667, 0.1667, 0.3516], ["N", 0.8333, 0.5, 0.3516], ["N", 0.0, 0.8333, 0.3516], ["N", 1.0, 0.3333, 0.3516], ["H", 0.3333, 1.0, 0.3305], ["H", 0.1667, 0.1667, 0.3305], ["H", 0.3333, 0.5, 0.3305], ["H", 0.5, 0.8333, 0.3305], ["H", 0.6667, 0.6667, 0.3305], ["H", 0.6667, 0.1667, 0.3305], ["H", 0.8333, 0.5, 0.3305], ["H", 0.0, 0.8333, 0.3305], ["H", 1.0, 0.3333, 0.3305], ["Ga", 0.9933, 0.4962, 0.9998], ["Ga", 0.1689, 0.8367, 0.9974], ["Ga", 0.9978, 0.0029, 0.9974], ["Ga", 0.1631, 0.3325, 0.0], ["Ga", 0.3293, 0.6626, 0.0011], ["Ga", 0.3431, 0.1666, 0.9994], ["Ga", 0.4999, 0.5019, 0.0029], ["Ga", 0.6628, 0.834, 0.0001], ["Ga", 0.5035, 0.0017, 0.0017], ["Ga", 0.6718, 0.3334, 0.0024], ["Ga", 0.8277, 0.6689, 0.9993], ["Ga", 0.8337, 0.1632, 0.9997], ["N", 0.1615, 0.6661, 0.0118], ["N", 0.3345, 0.9997, 0.0133], ["N", 0.1725, 0.1662, 0.0113], ["N", 0.3317, 0.4974, 0.0144], ["N", 0.4975, 0.8324, 0.0134], ["N", 0.5033, 0.3348, 0.0129], ["N", 0.6637, 0.6696, 0.0148], ["N", 0.8303, 0.9957, 0.0135], ["N", 0.6705, 0.1669, 0.0148], ["N", 0.8308, 0.5052, 0.0138], ["N", 0.0002, 0.8353, 0.0107], ["N", 0.9973, 0.3321, 0.0136], ["Ga", 0.1654, 0.6669, 0.0528], ["Ga", 0.333, 0.9996, 0.0535], ["Ga", 0.1674, 0.1664, 0.0526], ["Ga", 0.3326, 0.4995, 0.0541], ["Ga", 0.5004, 0.8333, 0.0537], ["Ga", 0.5001, 0.3331, 0.0539], ["Ga", 0.6671, 0.6679, 0.0543], ["Ga", 0.8329, 0.9993, 0.0534], ["Ga", 0.6679, 0.1663, 0.0543], ["Ga", 0.8334, 0.5015, 0.0538], ["Ga", 0.0001, 0.834, 0.0521], ["Ga", 0.9993, 0.333, 0.0535], ["N", 0.0, 0.5, 0.0668], ["N", 0.1667, 0.8333, 0.0668], ["N", 0.0, 0.0, 0.0668], ["N", 0.1667, 0.3333, 0.0668], ["N", 0.3333, 0.6667, 0.0668], ["N", 0.3333, 0.1667, 0.0668], ["N", 0.5, 0.5, 0.0668], ["N", 0.6667, 0.8333, 0.0668], ["N", 0.5, 0.0, 0.0668], ["N", 0.6667, 0.3333, 0.0668], ["N", 0.8333, 0.6667, 0.0668], ["N", 0.8333, 0.1667, 0.0668], ["Ga", 0.0, 0.5, 0.1072], ["Ga", 0.1667, 0.8333, 0.1072], ["Ga", 0.0, 0.0, 0.1072], ["Ga", 0.1667, 0.3333, 0.1072], ["Ga", 0.3333, 0.6667, 0.1072], ["Ga", 0.3333, 0.1667, 0.1072], ["Ga", 0.5, 0.5, 0.1072], ["Ga", 0.6667, 0.8333, 0.1072], ["Ga", 0.5, 0.0, 0.1072], ["Ga", 0.6667, 0.3333, 0.1072], ["Ga", 0.8333, 0.6667, 0.1072], ["Ga", 0.8333, 0.1667, 0.1072], ["N", 0.1667, 0.6667, 0.1205], ["N", 0.3333, 1.0, 0.1205], ["N", 0.1667, 0.1667, 0.1205], ["N", 0.3333, 0.5, 0.1205], ["N", 0.5, 0.8333, 0.1205], ["N", 0.5, 0.3333, 0.1205], ["N", 0.6667, 0.6667, 0.1205], ["N", 0.8333, 1.0, 0.1205], ["N", 0.6667, 0.1667, 0.1205], ["N", 0.8333, 0.5, 0.1205], ["N", 0.0, 0.8333, 0.1205], ["N", 1.0, 0.3333, 0.1205], ["Ga", 0.1667, 0.6667, 0.1609], ["Ga", 0.3333, 1.0, 0.1609], ["Ga", 0.1667, 0.1667, 0.1609], ["Ga", 0.3333, 0.5, 0.1609], ["Ga", 0.5, 0.8333, 0.1609], ["Ga", 0.5, 0.3333, 0.1609], ["Ga", 0.6667, 0.6667, 0.1609], ["Ga", 0.8333, 1.0, 0.1609], ["Ga", 0.6667, 0.1667, 0.1609], ["Ga", 0.8333, 0.5, 0.1609], ["Ga", 0.0, 0.8333, 0.1609], ["Ga", 1.0, 0.3333, 0.1609], ["N", 0.0, 0.5, 0.1741], ["N", 0.1667, 0.8333, 0.1741], ["N", 0.0, 0.0, 0.1741], ["N", 0.1667, 0.3333, 0.1741], ["N", 0.3333, 0.6667, 0.1741], ["N", 0.3333, 0.1667, 0.1741], ["N", 0.5, 0.5, 0.1741], ["N", 0.6667, 0.8333, 0.1741], ["N", 0.5, 0.0, 0.1741], ["N", 0.6667, 0.3333, 0.1741], ["N", 0.8333, 0.6667, 0.1741], ["N", 0.8333, 0.1667, 0.1741], ["Ga", 0.0, 0.5, 0.2145], ["Ga", 0.1667, 0.8333, 0.2145], ["Ga", 0.0, 0.0, 0.2145], ["Ga", 0.1667, 0.3333, 0.2145], ["Ga", 0.3333, 0.6667, 0.2145], ["Ga", 0.3333, 0.1667, 0.2145], ["Ga", 0.5, 0.5, 0.2145], ["Ga", 0.6667, 0.8333, 0.2145], ["Ga", 0.5, 0.0, 0.2145], ["Ga", 0.6667, 0.3333, 0.2145], ["Ga", 0.8333, 0.6667, 0.2145], ["Ga", 0.8333, 0.1667, 0.2145], ["N", 0.1667, 0.6667, 0.2277], ["N", 0.3333, 1.0, 0.2277], ["N", 0.1667, 0.1667, 0.2277], ["N", 0.3333, 0.5, 0.2277], ["N", 0.5, 0.8333, 0.2277], ["N", 0.5, 0.3333, 0.2277], ["N", 0.6667, 0.6667, 0.2277], ["N", 0.8333, 1.0, 0.2277], ["N", 0.6667, 0.1667, 0.2277], ["N", 0.8333, 0.5, 0.2277], ["N", 0.0, 0.8333, 0.2277], ["N", 1.0, 0.3333, 0.2277], ["H", 0.3333, 1.0, 0.2488], ["H", 0.1667, 0.1667, 0.2488], ["H", 0.3333, 0.5, 0.2488], ["H", 0.5, 0.8333, 0.2488], ["H", 0.6667, 0.6667, 0.2488], ["H", 0.6667, 0.1667, 0.2488], ["H", 0.8333, 0.5, 0.2488], ["H", 0.0, 0.8333, 0.2488], ["H", 1.0, 0.3333, 0.2488], ["O", 0.8987, 0.0788, 0.9202], ["O", 0.9644, 0.9815, 0.6193], ["B", 0.6345, 0.8405, 0.8835], ["O", 0.1075, 0.438, 0.7669], ["B", 0.909, 0.0877, 0.9488], ["B", 0.6545, 0.5157, 0.722], ["O", 0.7607, 0.6573, 0.86], ["O", 0.3782, 0.2367, 0.6177], ["O", 0.4336, 0.1835, 0.9602], ["O", 0.9498, 0.6271, 0.8507], ["B", 0.542, 0.3606, 0.6823], ["B", 0.7238, 0.4934, 0.769], ["B", 0.0758, 0.538, 0.7758], ["O", 0.4584, 0.2652, 0.7009], ["O", 0.5182, 0.537, 0.9632], ["B", 0.5024, 0.9731, 0.7492], ["O", 0.0208, 0.4532, 0.853], ["B", 0.0501, 0.5885, 0.8526], ["B", 0.157, 0.2635, 0.722], ["B", 0.3466, 0.178, 0.9371], ["O", 0.2949, 0.9358, 0.8634], ["B", 0.8203, 0.3704, 0.9513], ["O", 0.9835, 0.0351, 0.9613], ["B", 0.195, 0.1308, 0.7627], ["B", 0.3623, 0.7352, 0.7359], ["B", 0.863, 0.1137, 0.8205], ["O", 0.7743, 0.629, 0.7775], ["B", 0.836, 0.4209, 0.6301], ["O", 0.3165, 0.0526, 0.6768], ["O", 0.3165, 0.1322, 0.7697], ["O", 0.885, 0.0757, 0.6558], ["O", 0.6139, 0.9827, 0.735], ["Hf", 0.3312, 0.4612, 0.9412], ["B", 0.2277, 0.827, 0.8458], ["O", 0.3367, 0.6512, 0.964], ["O", 0.5306, 0.4867, 0.6146], ["O", 0.1838, 0.6936, 0.8552], ["O", 0.6572, 0.4777, 0.694], ["B", 0.7424, 0.3263, 0.8055], ["O", 0.6411, 0.2066, 0.8173], ["O", 0.0552, 0.0118, 0.6642], ["O", 0.3726, 0.6084, 0.9145], ["O", 0.6076, 0.7373, 0.6117], ["B", 0.6416, 0.091, 0.8272], ["O", 0.0147, 0.7365, 0.7278], ["O", 0.0736, 0.0356, 0.7743], ["B", 0.8279, 0.765, 0.77], ["B", 0.8236, 0.1303, 0.6392], ["B", 0.3596, 0.7383, 0.6431], ["O", 0.6192, 0.6468, 0.6549], ["Hf", 0.8136, 0.6298, 0.6627], ["O", 0.1425, 0.6277, 0.7974], ["O", 0.5293, 0.3628, 0.6547], ["O", 0.5869, 0.7037, 0.8769], ["B", 0.3871, 0.0961, 0.7519], ["B", 0.2642, 0.9283, 0.9366], ["O", 0.7131, 0.1448, 0.6487], ["B", 0.0706, 0.0514, 0.6925], ["O", 0.3399, 0.0555, 0.7252], ["B", 0.1699, 0.4775, 0.7414], ["O", 0.3087, 0.6313, 0.6209], ["O", 0.0108, 0.7428, 0.6595], ["O", 0.8548, 0.8596, 0.7903], ["O", 0.2026, 0.2285, 0.7447], ["B", 0.4723, 0.3562, 0.6292], ["O", 0.3414, 0.2916, 0.9303], ["O", 0.2054, 0.8485, 0.8186], ["O", 0.5622, 0.0203, 0.849], ["O", 0.7682, 0.6721, 0.9634], ["O", 0.7105, 0.8618, 0.7119], ["B", 0.3697, 0.1211, 0.7003], ["O", 0.8245, 0.3407, 0.924], ["O", 0.6295, 0.6223, 0.726], ["O", 0.1179, 0.1885, 0.6978], ["O", 0.1902, 0.9409, 0.6113], ["O", 0.5278, 0.0241, 0.9641], ["O", 0.7301, 0.428, 0.8628], ["O", 0.9592, 0.0902, 0.8083], ["O", 0.9329, 0.4681, 0.9641], ["O", 0.543, 0.8752, 0.8968], ["B", 0.9611, 0.9961, 0.7906], ["O", 0.8534, 0.8127, 0.7426], ["O", 0.2775, 0.0504, 0.9247], ["B", 0.8133, 0.5686, 0.8576], ["O", 0.6296, 0.7872, 0.9599], ["O", 0.9567, 0.4855, 0.6164], ["O", 0.1954, 0.874, 0.9604], ["O", 0.1984, 0.3796, 0.6174], ["O", 0.7035, 0.3948, 0.7876], ["O", 0.8813, 0.3821, 0.8123], ["O", 0.1634, 0.3897, 0.7213], ["B", 0.5555, 0.1546, 0.953], ["Hf", 0.4429, 0.7846, 0.9336], ["B", 0.7244, 0.2159, 0.9146], ["O", 0.5166, 0.2335, 0.8772], ["O", 0.501, 0.0863, 0.7599], ["B", 0.2858, 0.4962, 0.6303], ["O", 0.7248, 0.0451, 0.8144], ["O", 0.8141, 0.4552, 0.6553], ["O", 0.841, 0.7497, 0.6989], ["B", 0.5927, 0.3722, 0.8723], ["O", 0.7485, 0.1414, 0.8952], ["O", 0.9904, 0.5615, 0.7585], ["B", 0.0389, 0.7009, 0.753], ["O", 0.7708, 0.9453, 0.882], ["O", 0.1676, 0.3588, 0.9634], ["O", 0.6847, 0.292, 0.9644], ["O", 0.2363, 0.6182, 0.7358], ["Hf", 0.4714, 0.0342, 0.8822], ["O", 0.4685, 0.7475, 0.7196], ["O", 0.2979, 0.8115, 0.6464], ["B", 0.6405, 0.6447, 0.6241], ["B", 0.7393, 0.7559, 0.718], ["B", 0.8105, 0.0589, 0.8993], ["B", 0.6461, 0.6689, 0.9605], ["B", 0.1518, 0.7577, 0.7971], ["O", 0.4667, 0.7462, 0.6588], ["O", 0.9142, 0.2202, 0.8399], ["O", 0.7774, 0.6567, 0.62], ["B", 0.6309, 0.6103, 0.8711], ["O", 0.0516, 0.96, 0.7125], ["O", 0.7074, 0.3076, 0.6164], ["O", 0.838, 0.1433, 0.9623], ["O", 0.1069, 0.7965, 0.7739], ["O", 0.8718, 0.1738, 0.6136], ["B", 0.5987, 0.8653, 0.7218], ["O", 0.585, 0.1547, 0.9236], ["O", 0.3827, 0.8444, 0.7525], ["Hf", 0.1876, 0.9082, 0.6505], ["O", 0.547, 0.4687, 0.877], ["O", 0.5321, 0.0633, 0.6148], ["O", 0.332, 0.8743, 0.9213], ["B", 0.9681, 0.0276, 0.6449], ["B", 0.9367, 0.3506, 0.8353], ["B", 0.9588, 0.8201, 0.7197], ["O", 0.6815, 0.4489, 0.7422], ["B", 0.6445, 0.166, 0.6271], ["B", 0.4871, 0.6348, 0.657], ["O", 0.3692, 0.5053, 0.6524]]}, "definitions": "The barrier for holes is the channel's valence edge less the insulator's, and that for electrons is the insulator's conduction edge less the channel's. By our own rule, the glass's valence edge passes over one filled level for every 20 anions, which in oxides usually puts it 0.2 to 0.7 eV under the highest, and with nitrogen can put it further. Its conduction edge passes over up to as many empty levels that are spread over fewer than ten atoms.", "notes_on_the_results": {"known_limit": "Against 12 measured cases on GaN and SiC, ten of this method's conduction edges were within about 0.8 eV, as often high as low. MgO's was about 3 eV too low, and that of an oxide of Al and Ti 1.5 eV too high. So a change in the barrier for electrons between insulators was no better than predicting none. "}, "run_times": ["r²SCAN and HSE06 on the channel's crystal (4 atoms): 11 s on 16 vCPUs (Intel Xeon).", "melt, quench and vibrations of the glass with PET-MAD, 6 runs (125 atoms): 3,006 to 3,530 s each on 4 vCPUs (AMD EPYC, Intel Xeon).", "r²SCAN relaxation of the glass in the DFT code, 6 runs (125 atoms): 363 to 659 s each on 16 vCPUs (AMD EPYC).", "levels of the glass in the DFT code, once with HSE06 and twice with dielectric-dependent PBE0, 6 runs (125 atoms): 236 to 703 s each on 16 vCPUs (AMD EPYC, Intel Xeon).", "melt and quench of the insulator on the channel with PET-MAD, 10 runs (307 atoms): 1,235 to 3,859 s each on 16 vCPUs (AMD EPYC).", "r²SCAN relaxation of the stack in the DFT code, 10 runs (397 atoms): 432 to 1,212 s each on 16 vCPUs (AMD EPYC, Intel Xeon)."]}